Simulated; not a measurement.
{"formula": "Cs2CdCrCl6", "space_group": "I4/mmm", "property": "Bader charges", "method": {"name": "r²SCAN+U+rVV10 (U = 1 eV on Cr), with Bader's analysis of the density", "program": "our DFT code", "known_error": "In our tests on over 100 crystals, our DFT code's and VASP's mean charges of an element differed by 0.01 e in the median, and by about 0.3 e at most, in perchlorates, where our DFT code's match a calculation with all the electrons."}, "notes": ["A Bader charge is not an oxidation state: in a salt it's usually smaller, and in an alloy it also counts how the atoms share the space.", "Our own script averages the atoms' charges, and gives any maximum of the density on a bond between two like atoms of a non-metal or metalloid to those atoms.", "The remaining notes are on the crystal's structure and ground state.", "In our tests on five chlorides and bromides, the gap in r²SCAN with a U was up to 1.5 eV too narrow.", "r²SCAN+U+rVV10 can choose the wrong magnetic order, or give one to a crystal that really has none.", "With a U, an order of the d orbitals can distort a crystal far more than it really does."], "caution": "The crystal's structure or ground state is in some doubt; see the notes after the results.", "structure": {"cell": {"a": 7.211, "c": 10.519}, "sites": [["Cs", "4d", 0, 0.5, 0.25], ["Cd", "2a", 0, 0, 0], ["Cr", "2b", 0, 0, 0.5], ["Cl", "4e", 0, 0, 0.2383], ["Cl", "8h", 0.2638, 0.2638, 0]], "relaxed_in": "r²SCAN+U+rVV10 (U = 1 eV on Cr)", "starting_structure": "a calculated one from the Alexandria database"}, "values": {"mean_charges_e": {"Cs": 0.87, "Cd": 1.22, "Cr": 1.41, "Cl": -0.73}, "mean_basin_volumes_Å3": {"Cs": 35.6, "Cd": 15.7, "Cr": 11.5, "Cl": 29.2}}, "ground_state": {"method": "r²SCAN+U+rVV10", "program": "our DFT code", "energy_above_hull_meV_per_atom": 7, "magnetic_order": "ferromagnetic"}, "notes_on_the_results": {"notes": ["The remaining notes are on the crystal's structure and ground state.", "The crystal's relaxation began in space group Fm-3m with 10 atoms in the primitive cell, and didn't keep that symmetry.", "The gap depends on the magnetic order: on the k-points of the final runs in r²SCAN+U+rVV10, an order with opposed spins at +6.3 meV per Cr has a gap about 0.4 eV wider than the given order's."]}, "run_times": {"this_property": ["Our DFT code, r²SCAN+U+rVV10 single point with Bader charges (10 atoms, 256 k-points, spin-polarised): 10 s on 16 vCPUs (AMD EPYC)."]}}